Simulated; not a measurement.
{"formula": "Ti2PtAu", "space_group": "P4/mmm", "property": "magnetic moments under pressure", "method": {"name": "r²SCAN, from cells of slightly less and more volume with the shape and atoms relaxed, at 0 K", "program": "dft", "known_error": "In our tests of r²SCAN on three strongly magnetic metals, the net moment's fall with pressure was within 12% of the measured one in two of them, but three times too small in YFe₂, and in 29 crystals whose d ln m/d ln V was 1 or more, another meta-GGA found no magnetic order in half, and typically differed by a factor of two in the rest."}, "notes": ["The values leave out spin–orbit coupling.", "The remaining notes are on the crystal's structure and ground state.", "r²SCAN can give a metal moments that are too large, or that the real one lacks, and can choose the wrong order."], "structure": {"cell": {"a": 2.855, "c": 7.901}, "sites": [["Ti", "2g", 0, 0, 0.2406], ["Pt", "1c", 0.5, 0.5, 0], ["Au", "1d", 0.5, 0.5, 0.5]], "relaxed_in": "r²SCAN", "starting_structure": "a calculated one from the Alexandria database"}, "values": {"log_moment_slope_with_log_volume": 0.89, "hydrostatic_bulk_modulus_GPa": 175}, "ground_state": {"method": "r²SCAN", "program": "dft", "energy_above_hull_meV_per_atom": 42, "magnetic_order": "antiferromagnetic"}, "notes_on_the_results": {"notes": ["With 2% less and more volume (steps of 0.02 in ln V), and the shape and atoms relaxed, in the same magnetic order, the pressure changes by +3.68 and −3.34 GPa, which is a bulk modulus of 175 GPa. Each 1% of volume changes a by 0.37% and c by 0.27%.", "The integral of the spin density's size, which is 0.46 μB per atom, changes by −1.72% when squeezed and by +1.84% when stretched, so d ln m/d ln V is 0.89."]}, "run_times": {"this_property": ["r²SCAN relaxation in a fixed cell, 5 runs (4 atoms, 3,240 k-points, spin-polarised): from 11 s (1 step) to 38 s (3 steps) on 16 vCPUs, summing to 2.1 min."]}}